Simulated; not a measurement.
{"step": "C2H4* → 2 CH2*", "face": "Co(0001)", "about": "Part of a network of reactions for the thermal atomic layer deposition of Co on itself. The slab was cut from the crystal at rev-vdW-DF2's lattice (a = 2.478, c = 4.003 Å), and is 6.0 Å thick, with its lowest 50% of atoms held. It's a magnet in rev-vdW-DF2, with up to 1.7 μB on an atom, and the learned potentials that proposed its structures take no spin. In rev-vdW-DF2's tests of this slab with Cl, CO and an adatom, a finer k-mesh than the energies' moved an energy of adsorption by up to 0.02 eV (1.2%), a wider cell (where the site was the same) by 0.01 eV (0.7%), and more held layers by 0.02 eV (0.9%), where the percentages are of those energies' mean size. r²SCAN+rVV10 makes the clean slab a stronger magnet than rev-vdW-DF2 does (1.80 μB an atom against 1.67), and can stand apart on it: counted from CH₄ and H₂, it puts a C atom 0.67 eV higher, against at most 0.13 on the pure metals without spin.", "method": "Plane-wave PAW DFT in our DFT code. rev-vdW-DF2 made the structures and vibrations, from starts that learned potentials proposed, and r²SCAN+rVV10, optB88-vdW and RPBE are single points on those structures. optB88-vdW is close kin to rev-vdW-DF2, so their agreement shows little, and RPBE has no dispersion, so it binds large fragments too weakly. A star marks what is adsorbed. Each fragment is alone in its cell on a clean face, where a film that grows is crowded and rough. Energies are electronic, with no zero-point energy unless they say so. The slab is Co64, with its lowest 32 atoms held, in a cell of 0.85 nm² by 22.5 Å, with a dipole correction. Its k-mesh is 2×2 shifted for structures and 3×3 shifted for energies, which are extrapolated from a Gaussian smearing of 0.2 eV. Each energy had a search for lower electronic states. rev-vdW-DF2's also tested for a magnet, and the other methods have spin only where it found one. Wavenumbers are with the slab held still, so by the reduced mass the stretch of a bond to one of its atoms is too low, by up to about half where that atom is much the lighter. Reactants and products are each at their lowest found, and apart, from runs that aren't among those timed here. Free molecules and solids were relaxed in rev-vdW-DF2 too, in cells and meshes of their own, and each method has one cutoff for them and the slab. Atoms count as bonded within 1.22 times the sum of their covalent radii plus 0.1 Å, and hollows of different stacking aren't told apart.", "search": "The learned potential PET-MAD began 18 scans and 40 guesses with the bonds half made, and refined the lowest, which it also tried at 24 other places. Another learned potential climbed from 32 copies of the lowest tops. DFT tried 3 of the lowest paths, and a lower one may exist. Moves between sites and conformers are taken to be faster than the step. One calculator jumped between all these structures, which is the likely cause of any warning on its trajectory's energy.", "known_errors": ["Against 15 barriers of small molecules on Ru, Rh, Ir and NiAl, derived from measurements (three are those of functionals that match molecular beams, one of them RPBE), the mean absolute error was 0.41 eV (46% of the mean size) in rev-vdW-DF2, 0.50 (55%) in r²SCAN+rVV10, 0.35 (39%) in optB88-vdW and 0.16 (18%) in RPBE. On average rev-vdW-DF2 put the 7 from the gas 0.56 eV (77%) too low, the 5 splittings on the surface 0.29 eV (31%) too low and the 3 recombinations 0.28 eV (22%) too high. In rev-vdW-DF2, 29 differences between them of over 0.2 eV (0.87 on average) were 58% off, and 86% had the right sign. So rev-vdW-DF2 missed our pass mark (0.2 eV and 25%, with differences under 50% off and 85% right in sign). RPBE met it. Trends between faces are barely tested. No measured case had a halogen, a precursor or a large ligand, or was on Mo or a silicide.", "A random 162 steps were searched again on PET-MAD alone, about three times as hard and from another seed. In rev-vdW-DF2 its top was over 0.1 eV lower (about 14% of a typical barrier) in 24, and that much higher in 11. Only 10 of the lower ones were converged saddles that lead to the products, and those were at most 0.5 eV lower.", "As a test of the program alone, VASP made r²SCAN+rVV10 single points on the same structures for 1099 steps of smaller fragments without spin. Its barriers differed from our DFT code's by a mean 0.004 eV (0.6% of their mean size), and by at most 0.03."], "outcome": "The top is a saddle that was converged on DFT's forces, with a negative curvature along its mode. DFT relaxations from its two sides gave the structures before and after it. Those could stop at 0.05 eV/Å, so either may be a shelf and no true minimum.", "top_above_the_reactants_eV": {"rev-vdW-DF2": 0.92, "r²SCAN+rVV10": 0.99, "optB88-vdW": 1.0, "RPBE": 1.09, "range": "0.17 eV, 17% of their mean size (0.08 eV without RPBE)"}, "top_above_the_free_molecule_eV": {"rev-vdW-DF2": -0.23, "r²SCAN+rVV10": -0.34, "optB88-vdW": -0.04, "RPBE": 0.81, "range": "1.15 eV, 324% of their mean size (0.30 eV without RPBE)", "signs": "differ, but only by RPBE's"}, "reaction_energy_eV": {"rev-vdW-DF2": 0.48, "r²SCAN+rVV10": 0.84, "optB88-vdW": 0.55, "RPBE": 0.69, "range": "0.36 eV, 56% of their mean size (0.36 eV without RPBE)", "signs": "agree"}, "rates": {"about": "By transition-state theory, at kT/h over the highest in free energy of the top and the two sides, with no tunnelling, diffusion or count of equivalent paths. Where two fragments meet, a constant is per site, and is to be multiplied by both coverages. The adsorbate's atoms vibrate harmonically on a rigid slab, with imaginary modes and those under 50 cm⁻¹ raised to that, which understates the entropy of what is loosely bound.", "°C": [200, 300, 400], "forward": {"rev-vdW-DF2_zero_point_change_to_the_top_eV": -0.13, "rev-vdW-DF2_prefactor_over_the_top_at_300_°C_per_s": "4.2e+12", "log10_rate_constant_per_s": {"rev-vdW-DF2": [4.0, 5.6, 6.7], "r²SCAN+rVV10": [3.4, 5.1, 6.2], "optB88-vdW": [3.2, 4.9, 6.2], "RPBE": [2.3, 4.2, 5.5], "range": [1.7, 1.4, 1.2], "range_without_RPBE": [0.8, 0.7, 0.5]}}, "backward": {"rev-vdW-DF2_zero_point_change_to_the_top_eV": 0.07, "rev-vdW-DF2_prefactor_over_the_top_at_300_°C_per_s": "5.3e+12", "log10_rate_constant_per_s": {"rev-vdW-DF2": [7.3, 8.3, 8.9], "r²SCAN+rVV10": [10.5, 10.9, 11.1], "optB88-vdW": [7.3, 8.2, 8.9], "RPBE": [7.8, 8.7, 9.3], "range": [3.2, 2.7, 2.2], "range_without_RPBE": [3.2, 2.7, 2.2]}}, "from_the_gas": {"about": "Of an ideal gas that is trapped at every collision, and then either leaves or takes this step, on 15 sites a nm².", "collisions_per_site_and_s_at_10_Pa": [15000.0, 14000.0, 13000.0], "log10_chance_per_collision": {"rev-vdW-DF2": [-0.6, -1.1, -1.4], "r²SCAN+rVV10": [-0.1, -0.3, -0.6], "optB88-vdW": [-2.5, -2.6, -2.7], "RPBE": [-11.6, -10.1, -9.1], "range": [11.5, 9.8, 8.5], "range_without_RPBE": [2.4, 2.3, 2.1]}}}, "in_rev-vdW-DF2": {"apart": {"C2H4*": "C to 1 Co; C to 3 Co", "CH2*": "C to 3 Co; H to 1 Co"}, "along_the_path": {"before": {"eV_against_the_top_on_the_structures_mesh": -0.85, "parting_C1–C4_Å": 1.45, "bonded": "C to 2 Co (×2)"}, "top": {"eV_against_the_top_on_the_structures_mesh": 0.0, "parting_C1–C4_Å": 2.03, "bonded": "C to 3 Co (×2)"}, "after": {"eV_against_the_top_on_the_structures_mesh": -0.4, "parting_C1–C4_Å": 2.71, "bonded": "C to 3 Co (×2); H to 1 Co (×2)"}}, "at_the_top": {"bonds_to_the_slab_Å": {"C1–Co(s)": [1.93, 2.1, 2.15], "C4–Co(s)": [1.93, 2.1, 2.14]}, "own_bonds_Å": {"C1–H2": 1.1, "C1–H3": 1.13, "C4–H5": 1.1, "C4–H6": 1.13}, "bader_charge_e": -0.72, "bader_charges_e": {"C1": -0.45, "H2": 0.07, "H3": 0.02, "C4": -0.45, "H5": 0.07, "H6": 0.02}, "work_function_eV": {"clean": 5.21, "with_it": 4.61}, "d_band_centre_of_the_bonded_atoms_when_clean_eV": -1.39, "moment_of_the_cell_μB": {"clean": 106.89, "with_it": 105.41}, "largest_move_of_a_slab_atom_Å": 0.08, "wavenumbers_cm-1": "464i 213 233 245 462 467 510 513 677 790 871 874 1334 1344 2622 2643 2972 2975", "structure_Å": "C1 0.00 0.00 1.49; H2 0.73 0.02 2.32; H3 -0.89 -0.57 1.89; C4 -1.01 1.76 1.49; H5 -0.64 2.38 2.32; H6 -1.96 1.27 1.88; Co(s) -1.14 -0.96 0.02; Co(s) 1.33 -0.91 0.07; Co(s) 0.12 1.24 0.02; Co(s) -2.41 1.25 0.02; Co(s) -1.14 3.36 0.08"}}, "notes": ["No barrier was sought between the gas and its adsorbed state."], "run_times": ["a search for a fragment's poses with the learned potential PET-MAD (70 atoms): 160 s on 16 vCPUs (Intel Xeon).", "a search for a step's saddles with the learned potential PET-MAD (70 atoms): 919 s on 16 vCPUs (Intel Xeon).", "rev-vdW-DF2 search for a saddle and its ends in our DFT code, with the learned potential PET-MAD choosing the steps, 2 runs (70 atoms): 1,520 to 2,013 s each on 16 vCPUs (Intel Xeon).", "rev-vdW-DF2 relaxation of a slab in our DFT code (64 atoms): 82 s on 16 vCPUs (Intel Xeon).", "rev-vdW-DF2 single point on a slab in our DFT code, with a search for lower electronic states, 3 runs (64 to 70 atoms): 138 to 338 s each on 16 vCPUs (Intel Xeon).", "r²SCAN+rVV10 single point on a slab in our DFT code, with a search for lower electronic states, 2 runs (64 to 70 atoms): 241 to 418 s each on 16 vCPUs (AMD EPYC, Intel Xeon).", "optB88-vdW single point on a slab in our DFT code, with a search for lower electronic states, 2 runs (64 to 70 atoms): 179 to 277 s each on 16 vCPUs (AMD EPYC, Intel Xeon).", "RPBE single point on a slab in our DFT code, with a search for lower electronic states, 2 runs (64 to 70 atoms): 124 to 127 s each on 16 vCPUs (AMD EPYC).", "searches for saddles and their ends with a learned potential, and not DFT (70 atoms): 12 s on one shared H100.", "rev-vdW-DF2 force constants of an adsorbate by finite differences in our DFT code (70 atoms): 741 s on 16 vCPUs (AMD EPYC)."]}